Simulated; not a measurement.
{"formula": "Sc2SnP", "space_group": "Cmcm", "property": "plasma frequency and Fermi velocity", "method": {"name": "r²SCAN", "program": "The DFT code and BoltzTraP2 26.3.1", "known_error": "In our tests on 28 metals, its plasma frequencies missed the measured ones by 13% in the median and were mostly too high, most of all in the magnets Fe and FeSn, at 1.7 and 2.6 times the measured."}, "notes": ["BoltzTraP2 interpolated the bands from 558 irreducible k-points. The sums over the Fermi surface are at 300 K, without spin–orbit coupling. The plasma frequency is Drude's, unscreened. All electrons are taken to have one mean free path λ, which isn't calculated. Correlations that make electrons heavier are left out."], "caution": "The crystal's structure or ground state is in some doubt; see the notes after the results.", "structure": {"cell": {"a": 4.021, "b": 21.496, "c": 3.972}, "sites": [["Sc", "4c", 0, 0.0706, 0.25], ["Sc", "4c", 0, 0.308, 0.25], ["Sn", "4c", 0, 0.45, 0.25], ["P", "4c", 0, 0.1891, 0.25]], "relaxed_in": "r²SCAN", "starting_structure": "a guess, made by putting other elements into a known structure and scaling its cell"}, "values": {"plasma_frequency_eV": 2.92, "rms_fermi_velocity_1e5_m_per_s": 4.22, "resistivity_times_mean_free_path_1e-16_ohm_m2": 26.4, "lowest_plasma_frequency_eV": 2.37, "highest_plasma_frequency_eV": 3.74, "resistivity_times_mean_free_path_along_best_axis_1e-16_ohm_m2": 16.0, "resistivity_times_mean_free_path_along_worst_axis_1e-16_ohm_m2": 42.4}, "ground_state": {"method": "r²SCAN", "program": "dft", "energy_above_hull_meV_per_atom": 77, "magnetic_order": "none"}, "notes_on_the_results": {"notes": ["The plasma frequency is 3.74 eV along c, 2.45 along a and 2.37 along b, with a root mean square of 2.92. On their own k-mesh, these sums have 0.39 states per eV and atom at the Fermi level.", "The resistivity times λ is 16.0 × 10⁻¹⁶ Ω m² along c, 36.1 along a and 42.4 along b, with a harmonic mean of 26.4.", "The remaining notes are on the crystal's structure and ground state.", "Another structure of this formula, one from Alexandria in space group R-3m, lies 46 meV per atom below the crystal."]}, "run_times": {"this_property": ["r²SCAN single point with band energies (8 atoms, 256 k-points, bands at 96 k-points): 26 s on 4 vCPUs (Intel Xeon).", "r²SCAN single point with band energies, 4 runs (8 atoms, 256 k-points): from 11 s (bands at 212 k-points) to 24 s (bands at 558 k-points) on 16 vCPUs (Intel Xeon), summing to 71 s.", "BoltzTraP2, band interpolation and Boltzmann transport, 3 runs (8 atoms, 4 bands): from 4 s (96 irreducible k-points) to 5 s (558 irreducible k-points) on 4 vCPUs (AMD EPYC), summing to 13 s.", "Together these used 22 vCPU-minutes."]}}